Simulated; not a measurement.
{"material": "amorphous Sc₀.₆La₀.₄O₁.₅ on Si", "family": "amorphous insulators on silicon, germanium and other cubic channels", "design": {"channel": "Si", "host": "Sc", "guest": "La", "share": 0.4, "nitrogen": 0}, "what": "one periodic stack of amorphous Sc₀.₆La₀.₄O₁.₅ and Si(001), with two interfaces", "formula": "La18Sc26O82Si88", "method": "A stack is periodic, with two abrupt interfaces on Si(001), and has no native oxide, interlayer, hydrogen or fixed charge. The insulator has just enough extra anions to take the electrons of the faces' cut bonds. The insulator was melted and quenched between the faces by the learned potential PET-MAD, with every mass set to 25 u, under restraints that keep the channel whole, its back bonds free of anions, the anions apart and the film unpolarised. Then r²SCAN relaxed it for up to about eight steps at one k-point, with the channel's inner planes held, and lined up the two sides by the potentials at their atoms. The insulator's edges are medians over 6 cells of the glass alone, which PET-MAD quenched and r²SCAN relaxed. They are from PBE0 with 1/ε∞ of exact exchange, in one snapshot of PET-MAD's zero-point and 300 K vibrations. The channel's edges are HSE06's at r²SCAN's lattice, with the valence edge raised as spin–orbit coupling raises r²SCAN's. The code is our DFT code, but for the channel's lattice and spin–orbit shift and the glass's ε∞, which are VASP's.", "check_against_measurements": {"summary": "This method failed its check, against internal photoemission from one group on 12 channels and photoemission from seven groups on silicon. Between channels, a change in the insulator's conduction edge over the channel's valence edge was 0.68 eV off (root mean square), where 0.5 was allowed and predicting no change gives 0.70. A change of insulator was 0.69 eV off for electrons, against 0.64, and 0.87 for holes, against 0.92. Without silica, both were about twice as far off as predicting no change. Against internal photoemission, the conduction edges of insulators other than silica lay 0.5 eV too low on silicon, on average, and 0.5 eV too high on germanium. Barriers for holes were 0.7 eV too high on average, and Al₂O₃'s and HfO₂'s on silicon 0.9 to 2.3 eV too high. Nine of the alloy channels weren't compared, SiGe among them. The channel's gap, which the barrier for electrons subtracts, is unchecked, as are the density, the permittivity and the bonds.", "properties": {}}, "caveats": ["The potential feels no long-range field, and it sets where the ions near the interface end up, and so the interface's dipole. Melting eight pairs again in r²SCAN moved their mean barriers by up to 0.7 eV, and the standard errors leave that out.", "A stack has a gap if r²SCAN gives it over 0.3 eV at its one k-point. The others are averaged in, and the mean is unsound if they are the majority.", "By our own rule, a cell is partly crystallised if its cations' strongest Bragg peak is over half a perfect crystal's. Glassy ones have 0.15 to 0.4 of it, and some lie between.", "The hybrid's gaps of these glasses can miss those of real films by about 2 eV either way. Silica's is 9.9 eV against a measured 8.9 (Afanas'ev and Stesmans, 2000)."], "against_photoemission": "This very pair wasn't compared. In the check's LaScO₃ on Si, the insulator's conduction edge over the channel's valence edge is 0.18 eV below one group's measured value, and the barrier for holes is within 0.1 eV of what follows from that group's gap of the insulator. This design may miss by another amount.", "this_stack": {"electron_barrier_ev": 2.059, "hole_barrier_ev": 2.443, "r2scan_gap_at_one_k_point_ev": 1.204}, "mean_of_all_stacks": {"electron_barrier_ev": 1.966, "hole_barrier_ev": 2.535, "percent_with_a_gap": 90.0}, "partly_crystallised": false, "strongest_bragg_peak_of_the_cations": 0.37, "mean_atom_of_the_channel_faces": {"bonds_to_insulator_anions": 2.0, "bonds_to_insulator_cations": 0.0, "bonds_along_the_face": 0.0, "share_with_under_four_bonds": 0.0}, "largest_force_left_ev_angstrom": 0.043, "quench_ps": 13.8, "structure_from_learned_potential": {"lattice_angstrom": [[10.88, 0.0, 0.0], [0.0, 10.88, 0.0], [0.0, 0.0, 30.512]], "sites_fractional": [["Si", 0.9883, 0.967, 0.4389], ["Si", 0.2618, 0.2725, 0.4478], ["Si", 0.9682, 0.4796, 0.4502], ["Si", 0.2728, 0.7801, 0.4431], ["Si", 0.4639, 0.0049, 0.4509], ["Si", 0.7814, 0.2515, 0.4509], ["Si", 0.4882, 0.4701, 0.4486], ["Si", 0.7654, 0.7691, 0.4474], ["Si", 0.1205, 0.3834, 0.4049], ["Si", 0.3651, 0.1323, 0.4008], ["Si", 0.1292, 0.8669, 0.395], ["Si", 0.3811, 0.6218, 0.4044], ["Si", 0.6312, 0.3608, 0.4058], ["Si", 0.8822, 0.1228, 0.401], ["Si", 0.6194, 0.888, 0.4077], ["Si", 0.8648, 0.6196, 0.4029], ["Si", 0.0052, 0.252, 0.3576], ["Si", 0.2495, 0.0026, 0.3549], ["Si", 0.995, 0.74, 0.356], ["Si", 0.2495, 0.5033, 0.3585], ["Si", 0.5013, 0.2489, 0.3577], ["Si", 0.7477, 0.0011, 0.3583], ["Si", 0.5039, 0.7532, 0.3597], ["Si", 0.7435, 0.4946, 0.3579], ["Si", 0.125, 0.125, 0.312], ["Si", 0.375, 0.375, 0.312], ["Si", 0.125, 0.625, 0.312], ["Si", 0.375, 0.875, 0.312], ["Si", 0.625, 0.125, 0.312], ["Si", 0.875, 0.375, 0.312], ["Si", 0.625, 0.625, 0.312], ["Si", 0.875, 0.875, 0.312], ["Si", 0.0, 0.0, 0.2674], ["Si", 0.25, 0.25, 0.2674], ["Si", 0.0, 0.5, 0.2674], ["Si", 0.25, 0.75, 0.2674], ["Si", 0.5, 0.0, 0.2674], ["Si", 0.75, 0.25, 0.2674], ["Si", 0.5, 0.5, 0.2674], ["Si", 0.75, 0.75, 0.2674], ["Si", 0.125, 0.375, 0.2229], ["Si", 0.375, 0.125, 0.2229], ["Si", 0.125, 0.875, 0.2229], ["Si", 0.375, 0.625, 0.2229], ["Si", 0.625, 0.375, 0.2229], ["Si", 0.875, 0.125, 0.2229], ["Si", 0.625, 0.875, 0.2229], ["Si", 0.875, 0.625, 0.2229], ["Si", 0.0, 0.25, 0.1783], ["Si", 0.25, 0.0, 0.1783], ["Si", 0.0, 0.75, 0.1783], ["Si", 0.25, 0.5, 0.1783], ["Si", 0.5, 0.25, 0.1783], ["Si", 0.75, 0.0, 0.1783], ["Si", 0.5, 0.75, 0.1783], ["Si", 0.75, 0.5, 0.1783], ["Si", 0.125, 0.125, 0.1337], ["Si", 0.375, 0.375, 0.1337], ["Si", 0.125, 0.625, 0.1337], ["Si", 0.375, 0.875, 0.1337], ["Si", 0.625, 0.125, 0.1337], ["Si", 0.875, 0.375, 0.1337], ["Si", 0.625, 0.625, 0.1337], ["Si", 0.875, 0.875, 0.1337], ["Si", 0.9987, 0.0, 0.0887], ["Si", 0.2503, 0.25, 0.0905], ["Si", 0.0027, 0.4971, 0.0878], ["Si", 0.2532, 0.7458, 0.0878], ["Si", 0.5042, 0.9966, 0.0867], ["Si", 0.7538, 0.2466, 0.0873], ["Si", 0.4991, 0.5027, 0.0893], ["Si", 0.7463, 0.7547, 0.0891], ["Si", 0.1317, 0.3702, 0.0427], ["Si", 0.3751, 0.1274, 0.0465], ["Si", 0.1247, 0.8721, 0.046], ["Si", 0.3799, 0.6246, 0.0406], ["Si", 0.6286, 0.3803, 0.0464], ["Si", 0.8775, 0.1191, 0.0395], ["Si", 0.6274, 0.8715, 0.038], ["Si", 0.8742, 0.6293, 0.0476], ["Si", 0.0366, 0.2185, 0.9984], ["Si", 0.2383, 0.0103, 0.0041], ["Si", 0.9861, 0.7603, 0.002], ["Si", 0.2806, 0.4713, 0.9982], ["Si", 0.4885, 0.269, 0.0045], ["Si", 0.7781, 0.9682, 0.9916], ["Si", 0.5235, 0.7234, 0.9917], ["Si", 0.7372, 0.524, 0.0028], ["Sc", 0.3785, 0.2323, 0.5384], ["O", 0.3684, 0.8461, 0.6274], ["La", 0.4575, 0.0663, 0.9114], ["O", 0.7712, 0.0266, 0.6756], ["La", 0.5726, 0.0848, 0.6421], ["O", 0.9661, 0.4268, 0.7828], ["O", 0.1223, 0.1238, 0.8402], ["La", 0.4998, 0.5308, 0.8037], ["O", 0.9397, 0.6438, 0.8752], ["O", 0.8487, 0.4033, 0.6288], ["O", 0.1416, 0.5033, 0.716], ["O", 0.2731, 0.1686, 0.9042], ["Sc", 0.276, 0.2337, 0.8421], ["Sc", 0.7952, 0.5503, 0.8448], ["Sc", 0.1526, 0.4451, 0.7833], ["Sc", 0.7474, 0.0474, 0.742], ["Sc", 0.2709, 0.8062, 0.9202], ["O", 0.5575, 0.2035, 0.9647], ["La", 0.258, 0.7888, 0.7982], ["O", 0.0413, 0.6954, 0.9582], ["O", 0.5274, 0.5287, 0.4952], ["O", 0.3457, 0.6448, 0.8742], ["Sc", 0.0972, 0.0911, 0.9029], ["O", 0.2172, 0.2186, 0.4948], ["O", 0.9062, 0.1252, 0.8836], ["O", 0.9309, 0.6474, 0.6146], ["O", 0.8851, 0.8626, 0.4557], ["Sc", 0.51, 0.7593, 0.8731], ["O", 0.7049, 0.0941, 0.8083], ["O", 0.8273, 0.2268, 0.7406], ["O", 0.5376, 0.3196, 0.7574], ["O", 0.3835, 0.3523, 0.6775], ["La", 0.1738, 0.7404, 0.6299], ["O", 0.7455, 0.4873, 0.5593], ["Sc", 0.0746, 0.956, 0.7255], ["O", 0.8857, 0.8603, 0.9776], ["O", 0.4348, 0.1235, 0.8195], ["O", 0.2587, 0.9611, 0.748], ["La", 0.0772, 0.0915, 0.548], ["O", 0.3091, 0.9463, 0.9636], ["La", 0.3002, 0.5628, 0.5238], ["O", 0.2085, 0.7364, 0.4884], ["O", 0.7877, 0.7125, 0.6868], ["La", 0.837, 0.8549, 0.6315], ["O", 0.4544, 0.6878, 0.5596], ["O", 0.3755, 0.3699, 0.4662], ["O", 0.6299, 0.6253, 0.8595], ["O", 0.2924, 0.5723, 0.7808], ["O", 0.8635, 0.3976, 0.8784], ["O", 0.0483, 0.2514, 0.6004], ["Sc", 0.3169, 0.5691, 0.7101], ["Sc", 0.3851, 0.8938, 0.6964], ["O", 0.1782, 0.4117, 0.858], ["Sc", 0.8729, 0.8286, 0.796], ["O", 0.1404, 0.6183, 0.5674], ["O", 0.5885, 0.9747, 0.5762], ["O", 0.5093, 0.2759, 0.5839], ["La", 0.8852, 0.2158, 0.6625], ["La", 0.385, 0.9108, 0.5536], ["O", 0.0233, 0.835, 0.6783], ["O", 0.7487, 0.4846, 0.7058], ["O", 0.0022, 0.2678, 0.9498], ["O", 0.6352, 0.1841, 0.8825], ["La", 0.3778, 0.1746, 0.7415], ["La", 0.9483, 0.1961, 0.8118], ["Sc", 0.5846, 0.2473, 0.8235], ["O", 0.2986, 0.3851, 0.5679], ["O", 0.0608, 0.9864, 0.4844], ["La", 0.0152, 0.4841, 0.9194], ["O", 0.3688, 0.072, 0.671], ["Sc", 0.7968, 0.3998, 0.7594], ["O", 0.9264, 1.0, 0.7655], ["La", 0.9712, 0.6352, 0.7218], ["La", 0.978, 0.4629, 0.572], ["O", 0.4771, 0.7816, 0.8008], ["Sc", 0.7317, 0.0536, 0.5449], ["Sc", 0.9511, 0.8016, 0.9065], ["O", 0.6767, 0.7111, 0.6025], ["O", 0.4699, 0.7629, 0.944], ["Sc", 0.6828, 0.3413, 0.5967], ["O", 0.7438, 0.1711, 0.4929], ["O", 0.8829, 0.9504, 0.5586], ["O", 0.0798, 0.1116, 0.687], ["O", 0.8086, 0.6452, 0.7813], ["O", 0.2232, 0.2826, 0.779], ["O", 0.1291, 0.1025, 0.9835], ["O", 0.6947, 0.408, 0.8137], ["Sc", 0.4982, 0.7043, 0.6283], ["O", 0.3453, 0.5886, 0.6408], ["O", 0.8783, 0.3629, 0.4652], ["Sc", 0.322, 0.473, 0.8909], ["O", 0.5818, 0.4975, 0.6324], ["O", 0.5127, 0.5729, 0.7274], ["O", 0.6507, 0.2681, 0.6625], ["O", 0.8167, 0.4634, 0.9641], ["O", 0.3731, 0.8835, 0.4624], ["O", 0.2755, 0.7449, 0.7083], ["Sc", 0.7473, 0.0247, 0.8728], ["Sc", 0.6524, 0.717, 0.7301], ["O", 0.2332, 0.5111, 0.9496], ["O", 0.0448, 0.782, 0.7714], ["O", 0.5452, 0.8023, 0.6847], ["O", 0.5421, 0.0299, 0.7365], ["O", 0.0145, 0.5431, 0.4952], ["O", 0.1048, 0.8985, 0.9043], ["O", 0.5896, 0.9265, 0.8662], ["O", 0.7081, 0.8698, 0.7663], ["O", 0.7354, 0.0176, 0.9442], ["O", 0.734, 0.7238, 0.4967], ["La", 0.015, 0.7751, 0.5247], ["O", 0.6327, 0.6202, 0.9835], ["Sc", 0.7659, 0.5713, 0.639], ["Sc", 0.5515, 0.9561, 0.7991], ["Sc", 0.4143, 0.4253, 0.6185], ["O", 0.7619, 0.1729, 0.5914], ["O", 0.4692, 0.0743, 0.4985], ["Sc", 0.6393, 0.6268, 0.541], ["Sc", 0.5746, 0.4047, 0.6988], ["La", 0.774, 0.2646, 0.9317], ["O", 0.2903, 0.1102, 0.5742], ["La", 0.2202, 0.2065, 0.6434], ["O", 0.8551, 0.8786, 0.8579], ["O", 0.145, 0.8871, 0.5701], ["O", 0.4322, 0.3657, 0.8521], ["O", 0.3483, 0.886, 0.8736], ["O", 0.3884, 0.3707, 0.9852]]}, "structure_after_r2scan": {"lattice_angstrom": [[10.88, 0.0, 0.0], [0.0, 10.88, 0.0], [0.0, 0.0, 30.512]], "sites_fractional": [["Si", 0.9876, 0.9669, 0.4379], ["Si", 0.2603, 0.2729, 0.4464], ["Si", 0.9664, 0.4804, 0.4495], ["Si", 0.2708, 0.7799, 0.4421], ["Si", 0.4619, 0.0048, 0.4497], ["Si", 0.7791, 0.253, 0.4493], ["Si", 0.4857, 0.4719, 0.4474], ["Si", 0.7637, 0.7702, 0.4466], ["Si", 0.1184, 0.3841, 0.4042], ["Si", 0.3642, 0.1327, 0.4], ["Si", 0.1284, 0.8679, 0.3941], ["Si", 0.38, 0.6227, 0.4036], ["Si", 0.6292, 0.3624, 0.4053], ["Si", 0.8813, 0.1235, 0.4005], ["Si", 0.6185, 0.8895, 0.4076], ["Si", 0.8632, 0.6207, 0.4026], ["Si", 0.0043, 0.2518, 0.357], ["Si", 0.2496, 0.0025, 0.3543], ["Si", 0.9945, 0.7398, 0.3557], ["Si", 0.2491, 0.5029, 0.3579], ["Si", 0.5009, 0.249, 0.3571], ["Si", 0.7478, 0.0009, 0.3579], ["Si", 0.5039, 0.7539, 0.3592], ["Si", 0.7437, 0.4945, 0.3575], ["Si", 0.125, 0.125, 0.312], ["Si", 0.375, 0.375, 0.312], ["Si", 0.125, 0.625, 0.312], ["Si", 0.375, 0.875, 0.312], ["Si", 0.625, 0.125, 0.312], ["Si", 0.875, 0.375, 0.312], ["Si", 0.625, 0.625, 0.312], ["Si", 0.875, 0.875, 0.312], ["Si", 0.0, 0.0, 0.2674], ["Si", 0.25, 0.25, 0.2674], ["Si", 0.0, 0.5, 0.2674], ["Si", 0.25, 0.75, 0.2674], ["Si", 0.5, 0.0, 0.2674], ["Si", 0.75, 0.25, 0.2674], ["Si", 0.5, 0.5, 0.2674], ["Si", 0.75, 0.75, 0.2674], ["Si", 0.125, 0.375, 0.2229], ["Si", 0.375, 0.125, 0.2229], ["Si", 0.125, 0.875, 0.2229], ["Si", 0.375, 0.625, 0.2229], ["Si", 0.625, 0.375, 0.2229], ["Si", 0.875, 0.125, 0.2229], ["Si", 0.625, 0.875, 0.2229], ["Si", 0.875, 0.625, 0.2229], ["Si", 0.0, 0.25, 0.1783], ["Si", 0.25, 0.0, 0.1783], ["Si", 0.0, 0.75, 0.1783], ["Si", 0.25, 0.5, 0.1783], ["Si", 0.5, 0.25, 0.1783], ["Si", 0.75, 0.0, 0.1783], ["Si", 0.5, 0.75, 0.1783], ["Si", 0.75, 0.5, 0.1783], ["Si", 0.125, 0.125, 0.1337], ["Si", 0.375, 0.375, 0.1337], ["Si", 0.125, 0.625, 0.1337], ["Si", 0.375, 0.875, 0.1337], ["Si", 0.625, 0.125, 0.1337], ["Si", 0.875, 0.375, 0.1337], ["Si", 0.625, 0.625, 0.1337], ["Si", 0.875, 0.875, 0.1337], ["Si", 0.9974, 0.0016, 0.0891], ["Si", 0.2484, 0.2519, 0.0907], ["Si", 0.0018, 0.4986, 0.0882], ["Si", 0.2526, 0.7466, 0.0882], ["Si", 0.5036, 0.9977, 0.0871], ["Si", 0.752, 0.2473, 0.0873], ["Si", 0.4986, 0.5022, 0.0896], ["Si", 0.7468, 0.7554, 0.0888], ["Si", 0.1286, 0.3726, 0.0428], ["Si", 0.3764, 0.1319, 0.0473], ["Si", 0.1256, 0.8757, 0.0466], ["Si", 0.3775, 0.6235, 0.0414], ["Si", 0.6276, 0.3812, 0.0461], ["Si", 0.8746, 0.1197, 0.0396], ["Si", 0.6248, 0.8722, 0.038], ["Si", 0.8768, 0.631, 0.047], ["Si", 0.0308, 0.2228, 0.9988], ["Si", 0.2362, 0.0196, 0.006], ["Si", 0.9895, 0.765, 0.0017], ["Si", 0.2768, 0.4729, 0.9983], ["Si", 0.4857, 0.2725, 0.0036], ["Si", 0.7756, 0.9692, 0.9919], ["Si", 0.5207, 0.7213, 0.9933], ["Si", 0.7369, 0.5263, 0.0032], ["Sc", 0.3769, 0.2326, 0.5373], ["O", 0.3692, 0.8473, 0.627], ["La", 0.446, 0.0703, 0.9101], ["O", 0.7563, 0.0275, 0.6736], ["La", 0.5616, 0.0925, 0.6391], ["O", 0.957, 0.4204, 0.782], ["O", 0.1119, 0.1226, 0.84], ["La", 0.4845, 0.5334, 0.8073], ["O", 0.9306, 0.6515, 0.877], ["O", 0.8455, 0.4094, 0.6313], ["O", 0.1329, 0.5052, 0.7155], ["O", 0.2624, 0.178, 0.9039], ["Sc", 0.2662, 0.2295, 0.8402], ["Sc", 0.7865, 0.5548, 0.8443], ["Sc", 0.1425, 0.4447, 0.7842], ["Sc", 0.7323, 0.045, 0.7401], ["Sc", 0.2379, 0.8185, 0.9285], ["O", 0.5505, 0.2048, 0.9633], ["La", 0.2478, 0.7936, 0.7997], ["O", 0.0531, 0.7107, 0.9569], ["O", 0.5255, 0.5289, 0.4941], ["O", 0.3687, 0.6093, 0.8713], ["Sc", 0.0804, 0.1066, 0.9034], ["O", 0.217, 0.2188, 0.4935], ["O", 0.8924, 0.134, 0.8814], ["O", 0.9235, 0.6541, 0.6105], ["O", 0.8845, 0.8624, 0.4544], ["Sc", 0.494, 0.7538, 0.8774], ["O", 0.693, 0.0891, 0.8071], ["O", 0.8119, 0.2279, 0.7392], ["O", 0.5295, 0.3088, 0.7562], ["O", 0.3772, 0.3456, 0.6753], ["La", 0.1706, 0.7441, 0.6292], ["O", 0.7415, 0.4909, 0.5603], ["Sc", 0.0677, 0.9556, 0.7246], ["O", 0.8813, 0.8584, 0.9786], ["O", 0.423, 0.1166, 0.8195], ["O", 0.2501, 0.9625, 0.7483], ["La", 0.0777, 0.0921, 0.5469], ["O", 0.3047, 0.958, 0.9641], ["La", 0.2944, 0.5616, 0.5225], ["O", 0.2051, 0.7366, 0.4872], ["O", 0.7864, 0.7133, 0.6853], ["La", 0.8274, 0.8572, 0.6299], ["O", 0.4486, 0.6875, 0.5583], ["O", 0.3727, 0.3721, 0.4642], ["O", 0.6278, 0.634, 0.859], ["O", 0.2754, 0.5781, 0.7813], ["O", 0.8538, 0.4057, 0.8791], ["O", 0.0418, 0.252, 0.5992], ["Sc", 0.3076, 0.5749, 0.7115], ["Sc", 0.3856, 0.8918, 0.6971], ["O", 0.1707, 0.4099, 0.8579], ["Sc", 0.8626, 0.8306, 0.7949], ["O", 0.1374, 0.619, 0.5671], ["O", 0.5892, 0.9774, 0.5753], ["O", 0.5064, 0.278, 0.5831], ["La", 0.8769, 0.2138, 0.6614], ["La", 0.3831, 0.9094, 0.5529], ["O", 0.0177, 0.8374, 0.6767], ["O", 0.7268, 0.4976, 0.7077], ["O", 0.996, 0.266, 0.9491], ["O", 0.6255, 0.1842, 0.8813], ["La", 0.3661, 0.1678, 0.7413], ["La", 0.9387, 0.1912, 0.808], ["Sc", 0.5735, 0.2458, 0.8216], ["O", 0.2949, 0.3845, 0.5665], ["O", 0.0592, 0.9862, 0.4836], ["La", 0.0096, 0.4882, 0.918], ["O", 0.3599, 0.0677, 0.6705], ["Sc", 0.7858, 0.403, 0.7586], ["O", 0.9132, 0.9997, 0.7627], ["La", 0.9706, 0.6412, 0.7212], ["La", 0.974, 0.4646, 0.5727], ["O", 0.4627, 0.7815, 0.8025], ["Sc", 0.7309, 0.0575, 0.544], ["Sc", 0.9364, 0.8121, 0.9069], ["O", 0.6694, 0.7128, 0.6016], ["O", 0.4593, 0.7607, 0.9468], ["Sc", 0.677, 0.3456, 0.597], ["O", 0.742, 0.1729, 0.4915], ["O", 0.8825, 0.9548, 0.5584], ["O", 0.0717, 0.1139, 0.6873], ["O", 0.8066, 0.6449, 0.7805], ["O", 0.214, 0.2831, 0.778], ["O", 0.1273, 0.1099, 0.9855], ["O", 0.6848, 0.4097, 0.8129], ["Sc", 0.4919, 0.7016, 0.628], ["O", 0.3376, 0.5884, 0.6412], ["O", 0.8756, 0.3643, 0.4638], ["Sc", 0.319, 0.4526, 0.8936], ["O", 0.5737, 0.4999, 0.6318], ["O", 0.4965, 0.5666, 0.7296], ["O", 0.6457, 0.273, 0.6616], ["O", 0.8173, 0.4638, 0.965], ["O", 0.3718, 0.883, 0.461], ["O", 0.265, 0.7493, 0.7073], ["Sc", 0.7344, 0.0268, 0.872], ["Sc", 0.6515, 0.7006, 0.7294], ["O", 0.2249, 0.5127, 0.9503], ["O", 0.0369, 0.7883, 0.771], ["O", 0.5385, 0.7871, 0.6858], ["O", 0.5279, 0.0184, 0.7356], ["O", 0.0134, 0.5412, 0.495], ["O", 0.0859, 0.9179, 0.909], ["O", 0.5736, 0.9267, 0.868], ["O", 0.6973, 0.864, 0.7653], ["O", 0.7368, 0.0173, 0.9439], ["O", 0.7323, 0.7261, 0.4961], ["La", 0.0117, 0.7752, 0.5248], ["O", 0.6321, 0.6212, 0.9831], ["Sc", 0.7594, 0.5751, 0.6382], ["Sc", 0.5442, 0.9479, 0.7993], ["Sc", 0.4064, 0.4272, 0.6178], ["O", 0.7579, 0.1785, 0.5902], ["O", 0.4678, 0.0736, 0.4974], ["Sc", 0.6342, 0.6285, 0.5401], ["Sc", 0.5602, 0.4028, 0.6994], ["La", 0.7655, 0.2687, 0.9297], ["O", 0.2912, 0.1108, 0.5737], ["La", 0.2142, 0.2041, 0.643], ["O", 0.8476, 0.8848, 0.8565], ["O", 0.1468, 0.8882, 0.5687], ["O", 0.4255, 0.3532, 0.8513], ["O", 0.3217, 0.8595, 0.8766], ["O", 0.3859, 0.3742, 0.9835]]}, "definitions": "The barrier for holes is the channel's valence edge less the insulator's, and that for electrons is the insulator's conduction edge less the channel's. By our own rule, the glass's valence edge passes over one filled level for every 20 anions, which in oxides usually puts it 0.2 to 0.7 eV under the highest, and with nitrogen can put it further. Its conduction edge passes over up to as many empty levels that are spread over fewer than ten atoms.", "run_times": ["r²SCAN and HSE06 on the channel's crystal in our DFT code (8 atoms): 26 s on 16 vCPUs (Intel Xeon).", "melt, quench and vibrations of the glass with PET-MAD, 6 runs (100 atoms): 1,692 to 2,012 s each on 4 vCPUs (AMD EPYC).", "r²SCAN relaxation of the glass in our DFT code, 6 runs (100 atoms): 200 to 399 s each on 16 vCPUs (AMD EPYC, Intel Xeon).", "levels of the glass in our DFT code, once with HSE06 and twice with dielectric-dependent PBE0, 6 runs (100 atoms): 235 to 506 s each on 16 vCPUs (AMD EPYC, Intel Xeon).", "melt and quench of the insulator on the channel with PET-MAD, 10 runs (214 atoms): 553 to 5,271 s each on 16 vCPUs (AMD EPYC, Intel Xeon).", "r²SCAN relaxation of the stack in our DFT code, 10 runs (214 atoms): 145 to 315 s each on 16 vCPUs (AMD EPYC, Intel Xeon)."]}